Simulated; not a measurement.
{"formula": "BeTe", "space_group": "F-43m", "property": "point defect", "of": {"defect": "Cu on Be's site"}, "method": {"name": "r²SCAN supercell at one k-point, searched from several starting structures in PBEsol, corrected for its size, and set against HSE06's band edges", "program": "VASP 6.6.1, with our DFT code for the band edges and the permittivity, and pydefect 0.10.1 for the correction", "known_error": "Twenty-four acceptors' levels were 0.26 eV from measured ones on average, and mostly too deep; formation energies were 0.5 eV off for Schottky and Frenkel pairs, nearly all in halides, and a like calculation of neutral oxygen vacancies was 0.8 eV off."}, "notes": ["Where Cu has a partly filled d or f shell, its levels are less sure, since r²SCAN misplaces such a shell.", "The remaining notes are on the crystal's structure and ground state.", "The gap in r²SCAN is typically 20 to 30% too narrow, by our tests.", "With spin–orbit coupling a gap in r²SCAN is usually too narrow, so it needn't be nearer the real one than the gap without."], "caution": "Some of these results are doubtful; see the notes after them.", "structure": {"cell": {"a": 5.658}, "sites": [["Be", "4a", 0, 0, 0], ["Te", "4c", 0.25, 0.25, 0.25]], "relaxed_in": "r²SCAN", "starting_structure": "a calculated one from the Materials Project"}, "values": {"host_band_gap_eV": 2.7, "stable_charges": [0, -1], "transition_levels": [{"charges": "0/-1", "above_valence_band_eV": 0.48, "below_conduction_band_eV": 2.22}], "formation_energy_with_fermi_level_at_valence_band_top_eV": {"0": 0.77, "-1": 1.25}, "formation_energy_with_fermi_level_in_mid_gap_eV": -0.1, "growth_for_these_energies": {"favours_the_defect": "most", "chemical_potentials_from_elements_at_0_K_eV": {"Cu": -0.18, "Be": -0.93}, "in_equilibrium_with": ["solid CuTe from our own calculations"]}, "unpaired_electrons": {"0": 1, "-1": 0}}, "ground_state": {"method": "r²SCAN", "program": "our DFT code", "energy_above_hull_meV_per_atom": 0, "magnetic_order": "none"}, "notes_on_the_results": {"notes": ["Charges from +1 to −3 were calculated, in a supercell of 54 atoms whose images lie 12.0 Å apart. There, at one mean-value k-point, away from Γ, VASP relaxed 14 defect structures with PBEsol, and then, with r²SCAN, the best at each charge that the defect held. A relaxation stops, often at its first step in the second functional, once it is predicted to gain under 4 meV more in the first or 8 meV in the second, and that gain is counted. One that runs out of steps may have up to 50 meV left. The size correction (after Kumagai and Oba) uses a static permittivity of 8.2.", "Aligned by the mean electrostatic potential, HSE06's valence-band top lies 0.29 eV below r²SCAN's, and its conduction-band bottom 0.04 eV above r²SCAN's, whose gap is 2.37 eV with the supercell's settings. These values leave out spin–orbit coupling, which narrows the ground state's gap by 0.29 eV. Unless it is said below, a deep level stays put while those edges move, so its depth changes by that edge's shift.", "At a charge of 0 the hole has a wide orbital made of the band's own states, so that hole's energy is counted from the valence-band top, and moves with it from r²SCAN to HSE06.", "At a charge of −1, it has 4 Te at 2.52 Å, where Be had 4 Te at 2.45 Å. At a charge of 0, with one unpaired electron and 49% of the atoms' spin on one Cu and two Te, it has 4 Te at 2.51 to 2.54 Å, where Be had 4 Te at 2.45 Å.", "The following capture's numbers are only for information, and aren't settled, since a carrier has a wide orbital, which so small a cell confines. At a charge of 0 the defect can capture an electron from the conduction-band bottom, which frees 2.21 eV. The atoms then move, by 0.8 amu^½ Å in mass-weighted distance, and give 0.09 eV to phonons, so the emission peaks at 2.13 eV. Of that relaxation, 0.04 eV is the correction for the cell's size, mostly for the ions' polarisation beyond it. The motion and its forces are only those within the cell. They relax too little within the cell for the phonons' energy to be told from noise, but by a classical estimate the band is 0.16 eV wide at half its height at 300 K. As it came, that energy is 53 meV, for a Huang–Rhys factor of 1.7, which is only for information. The two states' parabolas cross 12.7 eV up, which is the classical barrier to capture without light. Any error in HSE06's gap passes into these energies.", "With the Fermi level at the valence-band top, the formation energy is 0.82 eV at a charge of +1. By these runs that charge is never stable, and in a larger cell the defect may not keep it.", "With the Fermi level less than 1.45 eV below the conduction-band bottom its energy is below zero, so it would form until it had pushed the Fermi level back.", "Only the nearest neighbours are listed, so longer bonds may be left out. HSE06 often makes so wide a gap too narrow, by a few tenths of an eV or, in the widest, by over 2 eV, so levels may lie further from one edge or both than is given, and one just inside the true gap may be missed. The edges' error also passes into the formation energies of charged states, and of those with a shallow or localised carrier."]}, "run_times": {"this_property": ["Our DFT code, r²SCAN single point (2 atoms, 6×6×6 k-mesh): 3 s on 4 vCPUs (Intel Xeon).", "Our DFT code, HSE06 single point (2 atoms, 6×6×6 k-mesh): 4 s on 16 vCPUs (Intel Xeon).", "Our DFT code, r²SCAN single point with band energies (2 atoms, 7×7×7 k-mesh, bands at 4 k-points): 6 s on 4 vCPUs (Intel Xeon).", "Our DFT code, r²SCAN DFPT Γ-point phonons, permittivity and Born charges with their ground state (2 atoms, 6×6×6 k-mesh, 6×6×6 k-mesh for the density and further k-points of its own for the field's response): 9 s on 4 vCPUs (Intel Xeon).", "pydefect, finite-size charge corrections, 21 runs: 2 to 3 s each on 4 vCPUs (AMD EPYC), summing to 45 s.", "Its runs, timed or not, include those on the perfect crystal, and any on an element, but not those behind its hull of competing phases."]}}